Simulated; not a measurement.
{"formula": "Gd2VO4(PO4)", "space_group": "I-4m2", "property": "magnetocrystalline anisotropy and orbital moments", "method": {"name": "r²SCAN with spin–orbit coupling, in the projected form, by second variation, and then self-consistently", "program": "dft", "known_error": "On insulators of Gd and Eu in our tests, the results that passed our checks missed the measured anisotropy by up to 0.4 meV for each such atom. r²SCAN has no unique form for spins that can tilt. On 60 random magnets with small cells, in the DFT code but with older PAW data and coarser k-meshes, the spin–orbit part in its multicollinear form, which we trust less, differed from the projected form's by a median of 21%, and had the other sign for 6."}, "notes": ["These values belong to the calculated collinear order, which may well not be the real one, and another order would have others.", "A half-filled f shell has next to no orbital moment, so its own anisotropy is small. In our tests on gadolinium and on compounds of it and of europium, the results that passed our checks missed the measured anisotropy by up to 0.4 meV for each such atom in insulators, in r²SCAN, and by up to 1.8 in metals, in PBEsol.", "The anisotropy is for 0 K, and includes the dipolar energy. We haven't tested the orbital moments against measurements.", "The remaining notes are on the crystal's structure and ground state.", "In a wide-gap oxide of Ti, V, Nb, Ta, Mo or W, the gap in r²SCAN is typically 0 to 15% below the measured edge of absorption, by our tests.", "r²SCAN can choose the wrong magnetic order, or give one to a crystal that really has none."], "caution": "The crystal's structure or ground state is in some doubt; see the notes after the results.", "values": {"anisotropy_constant_MJ_per_m3": 0.21, "anisotropy_energy_meV_per_magnetic_atom": 0.1, "easy_axis": "c", "direction_is_clear_of_the_known_error": false, "orbital_moments_μB": {"spins along c": {"Gd1": 0.014, "Gd2": 0.015}, "spins along a": {"Gd1": 0.014, "Gd2": 0.013}}}, "structure": {"cell": {"a": 7.114, "c": 6.219}, "sites": [["Gd", "2a", 0, 0, 0], ["Gd", "2c", 0, 0.5, 0.25], ["V", "2b", 0, 0, 0.5], ["P", "2d", 0, 0.5, 0.75], ["O", "8i", 0.183, 0, 0.6762], ["O", "8i", 0.329, 0, 0.096]], "relaxed_in": "r²SCAN", "starting_structure": "a calculated one, made by putting other elements into a structure from the Materials Project or the Crystallography Open Database and relaxing it with the learned potential PET-OMat"}, "ground_state": {"method": "r²SCAN", "program": "dft", "energy_above_hull_meV_per_atom": 6, "magnetic_order": "ferrimagnetic", "kind_of_order_is_decided_in_this_method": false}, "notes_on_the_results": {"notes": ["In the calculated order, spins are opposed in all of the Gd1–Gd2 pairs at 3.88 Å. An element's sites are numbered as they come in the structure. The real crystal's pattern can be another.", "Spin–orbit coupling is added to the collinear state by second variation, and then self-consistently. In r²SCAN the spin moments within atomic spheres are Gd1 6.89, Gd2 −6.86 μB. Without spin–orbit coupling, and on a rough k-mesh, the gap is about 3.4 eV. With the coupling, the narrowest in the self-consistent runs is 3.39 eV.", "The easy axis comes out as c. Spins at right angles to it, along a, cost 0.101 meV per magnetic atom more, so K = 0.206 MJ/m³. K is less than semilocal functionals can miss by for half-filled f shells, so which direction is easier isn't settled.", "In meV per magnetic atom, the energy along a less that along c is made of +0.056 from spin–orbit coupling in second variation, −0.002 from making it self-consistent and +0.047 from the dipolar fields between the atoms (without a sample's shape). Half the change in each element's spin–orbit energy is Gd +0.057, V +0.002, P +0.000, O −0.001. That splits what two elements cause together equally between them, and would add up to the first part if second order were exact.", "Orbital moments are means over a site's atoms, projected on orthogonalised (Löwdin) atomic orbitals, in second variation, and positive where parallel to the atom's spin.", "The dipolar part is summed over the spin density of the run without spin–orbit coupling. It leaves out each atom's field on itself, taking an atom to be all the points that lie nearest to it. With touching spheres as the atoms, it would be +0.048 meV per magnetic atom, in place of +0.047.", "In its projected form, r²SCAN sees the spin density only along the direction that is being tested, so a tilt of the spins away from that direction has no exchange field.", "The finest k-mesh has 512 points, with a smearing of 0.05 eV. The directions are compared by their free energies at that smearing. The PAW data and the cutoff, of 594 eV, are the defaults of the DFT code.", "The remaining notes are on the crystal's structure and ground state.", "The magnetic order is undecided, since the lowest states are too close to rank with confidence. Its opposed Gd moments are equal, as in an antiferromagnet, and it counts as ferrimagnetic only because no symmetry relates their sites."]}, "run_times": {"this_property": ["r²SCAN single point (12 atoms, 4×4×4 k-mesh, spin-polarised): 14 s on 8 vCPUs (Intel Xeon).", "NumPy and SciPy, dipolar sum over the spin density: 6 s on 8 vCPUs (Intel Xeon).", "r²SCAN single point with force-theorem magnetic anisotropy, continued from the converged state (12 atoms, 4×4×4 k-mesh, 8×8×8 k-mesh for the non-self-consistent bands, spin-polarised): 68 s on 8 vCPUs (Intel Xeon).", "r²SCAN+SOC single point, 2 runs (12 atoms, 8×8×8 k-mesh, non-collinear): 2.0 to 3.7 min each on 8 vCPUs (Intel Xeon).", "Together these used 57 vCPU-minutes."]}}